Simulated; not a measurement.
{"formula": "ZrCo3Al2", "space_group": "P4/mmm", "property": "Bader charges", "method": {"name": "r²SCAN, with Bader's analysis of the density", "program": "our DFT code", "known_error": "In our tests on over 100 crystals, our DFT code's and VASP's mean charges of an element differed by 0.01 e in the median, and by about 0.3 e at most, in perchlorates, where our DFT code's match a calculation with all the electrons."}, "notes": ["Sites are numbered by element in the order of the structure's list, and are given only where an element's atoms differ by 0.05 e or more.", "A Bader charge is not an oxidation state: in a salt it's usually smaller, and in an alloy it also counts how the atoms share the space.", "Our own script averages the atoms' charges, and gives any maximum of the density on a bond between two like atoms of a non-metal or metalloid to those atoms.", "Electrons between the atoms, as in an electride, count as an atom's unless the density has a maximum there.", "The remaining notes are on the crystal's structure and ground state.", "r²SCAN puts the magnetic metals Cr, Fe and Co too low in energy beside many of their compounds, so one that has been made can seem unstable, most of all where that element is among its competing phases.", "r²SCAN can give a metal moments that are too large, or that the real one lacks, and can choose the wrong order."], "caution": "The crystal's structure or ground state is in some doubt; see the notes after the results.", "values": {"mean_charges_e": {"Zr": 1.32, "Co": -1.6, "Al": 1.73}, "charges_of_unlike_sites_e": {"Co1": -1.87, "Co2": -1.46}, "mean_basin_volumes_Å3": {"Zr": 13.2, "Co": 17.6, "Al": 6.5}}, "structure": {"cell": {"a": 2.955, "c": 9.05}, "sites": [["Zr", "1a", 0, 0, 0], ["Co", "1d", 0.5, 0.5, 0.5], ["Co", "2h", 0.5, 0.5, 0.1895], ["Al", "2g", 0, 0, 0.3458]], "relaxed_in": "r²SCAN", "starting_structure": "a guess, made by putting other elements into a known structure and scaling its cell"}, "ground_state": {"method": "r²SCAN", "program": "our DFT code", "energy_above_hull_meV_per_atom": 139, "magnetic_order": "antiferromagnetic"}, "notes_on_the_results": {"notes": ["The remaining notes are on the crystal's structure and ground state.", "In its magnetic order, a distortion strains the crystal by up to 1.8%, which is averaged out in the structure that is given."]}, "run_times": {"this_property": ["Our DFT code, r²SCAN single point with Bader charges (12 atoms, 576 k-points, spin-polarised): 52 s on 16 vCPUs (AMD EPYC)."]}}